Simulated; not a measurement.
{"formula": "LaCo2Ge", "space_group": "P6_3/mmc", "property": "relaxed structure and formation energy", "method": {"name": "r²SCAN", "program": "dft", "known_error": "On magnetic metals in our tests, it missed measured formation enthalpies by 0.08 eV per atom and volumes by 2% on average. Its competing phases and elements may have used any of our builds. Put on one zero, their energies agreed within 0.13 meV per atom in nine of ten, but about one magnetic run in fifty ended in another state."}, "notes": ["A learned potential took the relaxation's first steps, and DFT finished it. No distortion of lower symmetry was looked for, except any that an order of spins or orbitals brings, so the crystal may be unstable against one.", "The hull is built from a list of measured and predicted phases of these elements, in the same method. Most of those were relaxed by a learned potential and then loosely by DFT, which in a few left the potential's cell as it was.", "In our tests the cohesive energies of 22 transition metals missed by 0.4 eV per atom on average, and a compound carries its elements' errors in proportion.", "The states at the Fermi level are averaged over about 0.1 eV.", "The formation energy is relative to double hcp La, ferromagnetic fcc Co (lower in r²SCAN than its usual form) and diamond Ge.", "Our list of phases has no other structure of this formula, so none was compared.", "r²SCAN puts the magnetic metals Cr, Fe and Co too low in energy beside many of their compounds, so one that has been made can seem unstable, most of all where that element is among its competing phases. In our tests, the formation energies of CoSb, Co₂P, Zr₂Co, HfCo₂, FeGe, FeSi and Cr₃Si lay about 0.1 to 0.2 eV per atom above measured ones, but those of Pt's alloys with Cr or Fe (CrPt₃, FePt, FePt₃ and Fe₃Pt) lay about as far below.", "r²SCAN can give a metal moments that are too large, or that the real one lacks, and can choose the wrong order."], "values": {"formation_energy_eV_per_atom": -0.282, "energy_above_hull_meV_per_atom": 193, "cohesive_energy_eV_per_atom": 4.6, "band_gap_eV": 0.0, "states_at_fermi_level_per_eV_per_atom": 0.86, "unenhanced_sommerfeld_coefficient_mJ_per_K2_per_mol_of_atoms": 2.03, "density_g_per_cm3": 7.12, "volume_Å3_per_atom": 19.2, "magnetic_order": "ferromagnetic", "kind_of_order_is_decided_in_this_method": true, "net_moment_μB_per_formula_unit": 2.85, "dimensions_of_bonding": 3, "is_polar": false, "nearest_neighbours_Å": {"Co–Ge": 2.41, "La–Co": 2.78}, "neighbours": {"La": "8 Co (2 at 2.78 and 6 at 3.36 Å, the nearest two 180° apart) and 6 Ge at 3.51 Å", "Co": "3 Ge at 2.41 Å, 3 Co at 2.44 Å and 4 La (1 at 2.78 and 3 at 3.36 Å)", "Ge": "6 Co at 2.41 Å and 6 La at 3.51 Å [distorted icosahedron]"}, "lowest_mixture_of_other_formulas": [{"formula": "Co", "share_of_atoms": 0.4}, {"formula": "La4Ge3", "space_group": "I-43d", "share_of_atoms": 0.35, "formation_energy_eV_per_atom": -0.974, "structure_is_by_analogy": true}, {"formula": "LaCo2Ge2", "space_group": "I4/mmm", "share_of_atoms": 0.25, "formation_energy_eV_per_atom": -0.537, "structure_is_from": "the Materials Project"}], "energy_above_that_mixture_meV_per_atom": 193}, "structure": {"cell": {"a": 4.158, "c": 10.257}, "sites": [["La", "2c", "1/3", "2/3", 0.25], ["Co", "4f", "1/3", "2/3", 0.5206], ["Ge", "2a", 0, 0, 0]], "relaxed_in": "r²SCAN", "before_relaxation": {"source": "a calculated one from the Alexandria database", "space_group": "P6_3/mmc", "cell": {"a": 4.153, "c": 9.756}, "sites": [["La", "2c", "1/3", "2/3", 0.25], ["Co", "4f", "1/3", "2/3", 0.5321], ["Ge", "2a", 0, 0, 0]]}}, "run_times": {"relaxation_and_ground_state": ["The learned potential PET-OMat, first guess at the structure, which DFT may not use (8 atoms): 12 s on 4 vCPUs (Intel Xeon).", "r²SCAN single point, 9 runs (8 atoms): from 14 s (108 k-points, spin-polarised) to 70 s (400 k-points, spin-polarised, light settings) on 4 vCPUs (Intel Xeon), summing to 4.9 min.", "r²SCAN single point, 9 runs (spin-polarised): from 8 s (8 atoms, 720 k-points) to 39 s (16 atoms, 320 k-points) on 16 vCPUs, summing to 2.9 min.", "r²SCAN relaxation, 7 runs (spin-polarised): from 9 s (8 atoms, 324 k-points, 9 steps) to 46 s (16 atoms, 126 k-points, 6 steps) on 16 vCPUs, summing to 3.5 min.", "r²SCAN single point with band energies (8 atoms, 720 k-points, bands at 138 k-points, spin-polarised): 24 s on 16 vCPUs (Intel Xeon).", "Together these used 2.1 vCPU-hours."]}}